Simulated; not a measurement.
{"formula": "TaSi2", "space_group": "P6_422", "property": "the formation energy and the cohesive energy", "method": {"name": "the RPA on formation and cohesion, starting from the crystal as relaxed in r²SCAN", "program": "VASP 6.6.1", "as_run": ["VASP calculated the energy by the RPA, with exact exchange, on r²SCAN's orbitals, for the structure that r²SCAN relaxed, and moved no atom."], "by_quantity": ["formation energy, cohesive energy: RPA"], "in_general": "Exact exchange plus correlation in the random-phase approximation (RPA), on r²SCAN's orbitals, for the relaxed crystal, its elements and most free atoms, without vibrations. It takes metals and magnets. In our tests it missed 41 measured formation enthalpies by 0.05 eV per atom on average, and r²SCAN by 0.07. Twelve light insulators' cohesive energies were 0.1 to 0.4 eV per atom below the measurements in Goldzak et al. (2022). VASP gives the exchange and correlation energies. In a second check, our DFT code repeats them for the crystal and most elements, but no free atom. Our own scripts combine and extrapolate runs with several cutoffs, k-meshes, boxes and frozen cores.", "caveats": ["The error is judged from the changes with the k-mesh and from tests against a second program. The cohesive energy's error also has an allowance for the free atoms, which is largest, and partly a guess, for an open d shell. Both errors leave out the RPA's own error.", "The RPA's orbitals, r²SCAN's and not PBEsol's, were chosen here partly because they matched measured energies and volumes slightly better, in tests that may have included this crystal."]}, "notes": ["VASP calculated the energy by the RPA, with exact exchange, on r²SCAN's orbitals, for the structure that r²SCAN relaxed, and moved no atom.", "The error is judged from the changes with the k-mesh and from tests against a second program. The cohesive energy's error also has an allowance for the free atoms, which is largest, and partly a guess, for an open d shell. Both errors leave out the RPA's own error. The calculations went as far as 48 k-points for TaSi₂."], "values": {"formation_energy_by_the_RPA_in_eV_per_atom": -0.44, "cohesive_energy_by_the_RPA_in_eV_per_atom": 6.1}, "structure": {"cell": {"a": 4.779, "c": 6.555}, "sites": [["Ta", "3c", 0.5, 0, 0], ["Si", "6i", 0.1583, 0.3166, 0]], "relaxed_in": "r²SCAN", "starting_structure": "a measured one from the Crystallography Open Database"}, "notes_on_the_results": {"notes": ["Formation energy by the RPA: −0.44 ± 0.03 eV per atom, from bcc Ta (space group Im-3m) and Si (space group Fd-3m), whose energies were found beforehand. Solid Ta and Si are as r²SCAN+rVV10 relaxed them.", "r²SCAN itself gives a formation energy of −0.460 eV per atom.", "Cohesive energy by the RPA: 6.10 ± 0.10 eV per atom, from free atoms, without zero-point motion. For comparison, it gives 8.1 ± 0.3 for bcc Ta and 4.46 for Si, in eV per atom.", "r²SCAN itself gives a cohesive energy of 6.22 eV per atom. On the same structure as the RPA, exact exchange alone gives 3.0 eV per atom. All of these leave out spin–orbit coupling, which lowers a free atom of Ta, whose shell is open. That alone would make a measured cohesive energy lower, by up to about 0.16 eV per atom."], "on_the_method": {"uncertainty_of_the_calculation": {"formation energy": "0.03 eV per atom", "cohesive energy": "0.1 eV per atom"}}}, "run_times": {"this_calculation": ["Choice of k-meshes: 1 s on 4 vCPUs (Intel Xeon).", "VASP, r²SCAN ground state (9 atoms, 12×12×12 k-mesh): 2.1 min on 16 vCPUs (AMD EPYC).", "VASP, RPA@r²SCAN total energy with its ground state (9 atoms, 2×2×2 k-mesh, 400 eV cutoff, all bands, 267 eV response cutoff): 10 min on 32 vCPUs (AMD EPYC).", "VASP, EXX@r²SCAN energy with its ground state, 2 runs (9 atoms, 18 k-points): 77 s to 2.0 min each on 16 vCPUs (AMD EPYC).", "VASP, RPA@r²SCAN total energy at reduced cutoffs with its ground state, 2 runs (9 atoms, 320 eV cutoff, bands to 220 eV, 150 eV response cutoff): 85 s (2×2×2 k-mesh) and 7.9 min (3×3×3 k-mesh) on 16 vCPUs.", "VASP, RPA@r²SCAN total energy at reduced cutoffs with its ground state (9 atoms, 48 k-points, 320 eV cutoff, bands to 220 eV, 150 eV response cutoff): 11 min on 32 vCPUs (Intel Xeon).", "Together these used 15 vCPU-hours."]}}